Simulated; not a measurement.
{"formula": "HoRh2", "space_group": "Fd-3m", "property": "relaxed structure and ground state", "method": {"name": "r²SCAN+D4", "program": "our DFT code", "in_general": "The crystal is relaxed with density functional theory in our DFT code, a plane-wave PAW code, using r²SCAN+D4, with spin. That is r²SCAN, a meta-GGA functional, with the D4 correction for dispersion forces. DFT starts from a learned potential's guess (PET-MAD or PET-OMat) where that lies near the starting structure, and from the starting structure too where the guess goes far. A few collinear magnetic orders are tried wherever a moment survives, and the relaxation keeps the starting symmetry unless such an order lowers it. All this is at 0 K, for perfectly ordered crystals, without zero-point energy, spin–orbit coupling or a Hubbard U. D4 adds an attraction between pairs of atoms, whose strength goes by their elements, their numbers of neighbours and their estimated charges, and a term for triples. For many elements the pairs' strength can change abruptly with the number of neighbours, which put steps of up to 40 meV per atom in the energies of their measured crystals as we scaled the cells. Such steps turned up with Be, Na, Mg, K, Ca, Cr, Mn, Fe, Co, Ni, Rb, Sr, Tc, Ru, Pd, In, Sn, Cs, Ba, Eu, Re, Os, Tl and Pb, though seldom with some of them. Smaller ones, of up to about 7 meV per atom, also turned up with some of the other elements, most often Mo and W.", "caveats": ["Holding 4f in the core leaves false steps in formation energy. Beyond La's own error against measurement, our sesquioxides in plain r²SCAN are bound too weakly by 0.4 eV for each Pr, 0.25 for Nd and 0.1 for Sm, and too strongly by up to 0.1 for Tb to Er and 0.2 for Tm.", "The steps are smaller in alloys. The energy above competing phases mostly cancels these steps. A frozen 4f shell overstates the lanthanides' contraction. In our r²SCAN tests against measured cells, insulators' volumes were typically 2% too large with Pr or Nd and 1 to 2% too small with Dy to Tm, against 0.5% too large with Y, La or Lu.", "Our PAW files hold the 4f electrons of Ho in the core, as those of a trivalent ion, so its 4f moments and levels are left out unless a method treats that shell by name."]}, "notes": ["Ho is calculated as trivalent, with its 4f electrons held in the core, so their moment and levels are left out. Its PAW file is pslibrary's, regenerated by Quantum ESPRESSO 7.5's atomic code with an added f projector that was set by agreement with VASP.", "Holding 4f in the core leaves false steps in formation energy. Beyond La's own error against measurement, our sesquioxides in plain r²SCAN are bound too weakly by 0.4 eV for each Pr, 0.25 for Nd and 0.1 for Sm, and too strongly by up to 0.1 for Tb to Er and 0.2 for Tm. Gd's and Lu's, with 4f in the valence, are 0.15 and 0.2 too weak on that scale. The steps are smaller in alloys. The energy above competing phases mostly cancels these steps. A frozen 4f shell overstates the lanthanides' contraction. In our r²SCAN tests against measured cells, insulators' volumes were typically 2% too large with Pr or Nd and 1 to 2% too small with Dy to Tm, against 0.5% too large with Y, La or Lu."], "values": {"volume_Å3_per_atom": 17.14, "density_g_per_cm3": 11.97, "formation_energy_eV_per_atom": -0.798, "band_gap_eV": 0.0, "magnetic_order_without_4f_moments": "none"}, "structure": {"origin_choice": 2, "cell": {"a": 7.438}, "sites": [["Ho", "8a", 0.125, 0.125, 0.125], ["Rh", "16d", 0.5, 0.5, 0.5]], "relaxed_in": "r²SCAN+D4", "starting_structure": "a measured one from the Crystallography Open Database", "before_relaxation": {"space_group": "Fd-3m", "origin_choice": 2, "cell": {"a": 7.425}, "sites": [["Ho", "8a", 0.125, 0.125, 0.125], ["Rh", "16d", 0.5, 0.5, 0.5]]}}, "measured": ["Measured at an unlisted temperature: a = 7.425 Å (Loebich and Raub, Journal of the Less-Common Metals 46, 1, 1976; COD 1522391). The relaxed volume is 0.5% larger."], "notes_on_the_results": {"notes": ["Relaxed HoRh₂: space group Fd-3m, 6 atoms in the primitive cell, 17.14 Å³ per atom, 11.97 g/cm³", "Neighbours: Ho has 12 Rh at 3.08 Å and 4 Ho at 3.22 Å. Rh has 6 Rh at 2.63 Å and 6 Ho at 3.08 Å [icosahedron].", "Formation energy: −0.798 eV per atom, from hcp Ho (space group P6_3/mmc, with weak ferromagnetic 5d moments in r²SCAN+D4) and fcc Rh (space group Fm-3m).", "Magnetism: no moments. No lower state came from starting with parallel spins. Ho's 4f moment is left out, since its 4f electrons are held in the core.", "Band gap (r²SCAN+D4): none, so it is a metal. The density of states at the Fermi level, averaged over about 0.1 eV, is 0.47 per eV per atom."]}, "run_times": {"this_calculation": ["Our DFT code, r²SCAN+D4 single point, 5 runs (6 atoms): from 5 s (7×7×7 k-mesh, light settings) to 8 s (1,024 k-points) on 4 vCPUs (Intel Xeon), summing to 33 s.", "Our DFT code, r²SCAN+D4 relaxation (6 atoms, 7×7×7 k-mesh, 5 steps): 9 s on 4 vCPUs (Intel Xeon).", "Our DFT code, r²SCAN+D4 single point with band energies (6 atoms, 432 k-points, bands at 83 k-points): 12 s on 4 vCPUs (Intel Xeon).", "Together these used 3.6 vCPU-minutes."]}}